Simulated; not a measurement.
{"formula": "HfZr2Ni4Bi4", "space_group": "I-42m", "property": "quasiparticle band gap", "method": {"name": "G₀W₀ from r²SCAN with the DFT code's correction for the incomplete basis, without phonons or spin–orbit coupling, but for the values that name the coupling", "program": "The DFT code, with the basis correction from", "known_error": "In our tests on 9 compounds of Fe, Co or Ni, G₀W₀ from r²SCAN with the basis correction and the self-energy's diagonal alone missed 9 measured band gaps by 0.3 eV on average (by 35% in the median) and by 0.4 at worst, and was too wide in 8 and too narrow in 1. Spin–orbit coupling was included in 7 of those tests. In our tests on nine simple compounds of Tl, Pb or Bi, with an extrapolated basis, G₀W₀ from r²SCAN was 0.3 eV too wide on average with spin–orbit coupling."}, "notes": ["If the gap lies between d levels of Ni, it is among the least sure in GW, and can change by over 0.5 eV with the functional that GW starts from.", "For the gap with spin–orbit coupling, each band edge is moved as the coupling moves it in r²SCAN.", "Coordinates of k are in the reciprocal axes of the conventional cell."], "structure": {"cell": {"a": 6.195, "c": 12.219}, "sites": [["Hf", "2a", 0, 0, 0], ["Zr", "4d", 0, 0.5, 0.25], ["Ni", "8i", 0.2337, 0.2337, 0.1295], ["Bi", "4c", 0, 0.5, 0], ["Bi", "4e", 0, 0, 0.268]], "relaxed_in": "r²SCAN", "starting_structure": "a calculated one from the Open Quantum Materials Database"}, "values": {"band_gap_eV": 0.61, "gap_type": "indirect", "valence_top_at": "zone-boundary point k = (0.5, 0.5, 0)", "conduction_bottom_at": "zone-boundary point k = (0, 0, 1)", "least_direct_gap_eV": 1.14, "least_direct_gap_at": "near k = (0.61, 0, 0)", "numerical_error_eV": 0.25, "quasiparticle_weight_at_valence_top": 0.75, "quasiparticle_weight_at_conduction_bottom": 0.72, "gap_between_the_same_states_in_r²SCAN_eV": 0.5, "gap_between_the_same_states_with_bare_exchange_eV": 2.7, "band_gap_with_spin_orbit_eV": 0.59, "least_direct_gap_with_spin_orbit_eV": 0.97}, "ground_state": {"method": "r²SCAN", "program": "dft", "energy_above_hull_meV_per_atom": 0, "band_gap_eV": 0.5, "band_gap_with_spin_orbit_eV": 0.48, "magnetic_order": "none"}, "notes_on_the_results": {"notes": ["On 64 k-points, with the screening and the empty bands cut off at 100 eV, G₀W₀'s gap is an unconverged 0.89 eV between the final edge states. Extrapolating the mesh, from 32 and 64 points, changes that by 0.00 eV. The DFT code's own correction for the incomplete basis, taken from two further runs on that finer mesh, one without it and one with it and with the program's own choice of bands and screening cutoff, changes it by −0.28 eV. The numerical error is about ±0.25 eV, mostly from the basis. The basis's share of that error isn't measured for this crystal, but is taken as 40% of the correction, and at least 0.25 eV.", "The compact d levels of Ni converge very slowly with the basis in GW, so where they form a band edge, the gap rests on the DFT code's correction for that basis, and may be off by a few tenths of an eV.", "As is usual, this G₀W₀ takes only the self-energy's diagonal, and linearises the quasiparticle equation. The weights Z are from the runs without the basis correction.", "The DFT code gives the quasiparticle levels and their correction for the basis, and our own scripts extrapolate them in k-points and interpolate them onto a denser mesh of k-points."]}, "run_times": {"this_property": ["G₀W₀@r²SCAN quasiparticle energies with their ground state, 2 runs (11 atoms, 623 bands, 100 eV screening cutoff): 47 s (32 k-points) and 87 s (4×4×4 k-mesh) on 16 vCPUs (Intel Xeon).", "r²SCAN single point with band energies, 2 runs (11 atoms, 5×5×5 k-mesh): 28 s (bands at 6 k-points) and 33 s (bands at 3 k-points) on 4 vCPUs (Intel Xeon).", "G₀W₀@r²SCAN quasiparticle energies without the basis correction, with their ground state (11 atoms, 4×4×4 k-mesh, 623 bands, 100 eV screening cutoff): 55 s on 16 vCPUs (Intel Xeon).", "G₀W₀@r²SCAN quasiparticle energies with the basis correction, with their ground state (11 atoms, 4×4×4 k-mesh, 421 bands, 100 eV screening cutoff): 61 s on 16 vCPUs (Intel Xeon).", "r²SCAN+SOC single point with band energies (11 atoms, 75 k-points, with a search for the band edges over many further k-points): 35 s on 16 vCPUs (Intel Xeon).", "Together these used 80 vCPU-minutes."]}}